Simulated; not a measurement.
{"subject": "Diffusion of one W adatom on Ru(0001) with Pb in a quarter of its top layer", "series": ["Adatoms on Ru(0001) with Pb in a quarter of its top layer, in which the adatom changes", "W adatoms on Ru(0001), with a solute in a quarter of its top layer, in which the solute changes"], "method": {"PBEsol": "Plane-wave PAW in the DFT code, with a cutoff of 420 eV (the middle of a smooth one), 3 × 3 k-points centred on Γ, Gaussian smearing of 0.15 eV extrapolated to zero, and a dipole correction. Spin is collinear, with a free moment. Each site and saddle is converged to 0.03 eV/Å on DFT's own forces, and each saddle's DFT curvature along its path is negative or nearly zero, unless a doubt says otherwise. Forces had an SCF tolerance of 1e-6 eV an atom, which is looser than the default. Each energy had the default, and the program's search for lower electronic states. In a magnetic slab that search keeps the order of the slab's moments.", "r²SCAN+rVV10": "Converged in the same way at its own lattice constant (+0.2%), with a cutoff of 450 eV. Its points began at PBEsol's, and it had no search of its own for other sites or paths.", "RPBE": "Converged in the same way at its own lattice constant (+1.6%), with a cutoff of 420 eV. Its points began at PBEsol's, and it had no search of its own for other sites or paths.", "search": "The learned potential PET-MAD-S v1.6.0 and then PET-OMAD-S v1.0.0, corrected to this case's 67 PBEsol points, proposed the structures. From 13 unlike places it found 2 sites and traced 3 paths between sites, and 1 exchange with one surface atom, of which DFT followed the lowest if it came within about 0.6 eV of the hops. Every energy here is DFT's, but which sites a saddle joins, and the stability of each point in other directions, rest on that corrected potential.", "left_out": "The energies have no zero-point or thermal part, and no spin–orbit coupling. The cell is neutral, and the surface has no defects but those named."}, "known_errors": ["No measurement on a strained, capped, alloyed or partly covered metal was compared. Against 87 measured barriers on flat faces, mostly of metals, r²SCAN+rVV10's median error is 26% (0.08 eV), more often too high than too low, which misses our mark of 20%. Between cases that share an adatom or a substrate and differ by over 0.1 eV, it has the right order in 169 of 186 pairs, with a mean error of 47% of the mean difference. The measurements have errors too, and those of different laboratories sometimes differ severalfold. On the 67 that all three have, the median errors are 25% in r²SCAN+rVV10, 26% in PBEsol and 19% in RPBE.", "Against 26 measured adsorption energies of metal atoms, nearly all on metals, r²SCAN+rVV10's median error is 26% (0.53 eV; always guessing the measured median gives 15%), and it binds too strongly in 21. That misses our mark of 10%.", "A harder search from other starts, begun on another potential, was made for 24 random cases of this sort. It changed none of 31 barriers by over 0.03 eV, and 2 more had a value in only one of the searches. Rearranged structures are only met by chance, and it met one over 0.1 eV below the usual search's lowest in 1 of those cases. In one its lowest site was 1.6 eV (20%) higher.", "In 15 random cases on flat metals, two more layers with a finer k-mesh and more vacuum changed barriers by a mean of 0.01 eV (2% of their mean size) and at most 0.03 eV, and adsorption energies by a mean of 0.04 eV (1% or less of their mean size) and at most 0.14 eV. In 1 case the larger cell gave no barrier. In one more the two cells' lowest sites were unlike structures, 2.8 eV apart.", "In 11 random cases on flat metals, a wider cell changed barriers by a mean of 0.01 eV (3% of their mean size) and at most 0.07 eV, and adsorption energies by a mean of 0.04 eV (1% of their mean size) and at most 0.11 eV. In one more the two cells' lowest sites were unlike structures, 1.1 eV apart."], "meanings": "An adsorption energy is from the clean slab and the free atom, and is negative where the atom binds. A barrier for hopping is the highest saddle on the lowest route that was found from the adatom's lowest site to a copy of it, less that site's energy. A structure counts as rearranged, and not as a site, if an atom of the slab has left its place, or if the adatom lies over 2 Å below where it would touch the slab from above (by covalent radii). In an exchange the adatom takes a surface atom's place, and that atom becomes the adatom. Its barrier also counts from the lowest site.", "doubts": ["Some of these results are doubtful; see the notes after them."], "energies_eV": {"barrier for exchange with a surface atom": {"PBEsol": 1.78, "r²SCAN+rVV10": 1.655, "RPBE": 1.627}, "adsorption energy": {"PBEsol": -7.124, "r²SCAN+rVV10": -6.088, "RPBE": -5.88}, "energy after an exchange, from the adatom's lowest site": {"PBEsol": -2.702}, "adsorption energy in the rearranged structure": {"PBEsol": -9.845}}, "not_found": ["PBEsol has no barrier for hopping in the easiest direction, as it didn't converge on a saddle at the top of the path."], "agreement_between_methods": ["The adsorption energy spans 1.244 eV among these 3 methods, or 20% of their mean size.", "They agree on the sign of each energy that more than one of them gives."], "routes_in_PBEsol": {"barrier for exchange with a surface atom": "On the corrected potential the Pb atom that is pushed out ends 4.8 Å from where the adatom was."}, "sites_and_saddles_in_PBEsol": {"lowest site": {"place": "an hcp hollow (above an atom of the second layer)", "nearest_neighbours_A": "3 Ru at 2.34", "height_over_the_clean_slab's_outermost_atom_A": 0.74, "most_displaced_atom_of_the_slab": "Pb, by 0.27 Å", "adatom's_Bader_charge_e": 0.37, "adatom's_Hirshfeld_moment_muB": 0.0, "change_in_the_work_function_eV": -0.37, "atoms_around_the_adatom_A": "W 0.00 0.00 0.00; Ru -1.49 -0.86 -1.58; Ru 1.48 -0.86 -1.59; Ru 0.00 1.71 -1.59; Pb 2.75 1.59 -0.50; Pb -0.02 -3.21 -0.54; Pb -2.79 1.59 -0.54; Ru -0.01 0.00 -3.68"}, "saddle of the exchange": {"energy_over_the_lowest_site_eV": 1.78, "nearest_neighbours_A": "1 Ru at 2.25, 1 Ru at 2.26", "height_over_the_clean_slab's_outermost_atom_A": 0.56, "most_displaced_atom_of_the_slab": "Pb, by 1.70 Å, with its neighbours 2 Ru at 2.71, 1 W at 2.76 Å", "adatom's_Bader_charge_e": 0.48, "adatom's_Hirshfeld_moment_muB": 0.0, "change_in_the_work_function_eV": -0.21, "adatom's_rough_share_of_the_motion_along_the_path": 0.62, "atoms_around_the_adatom_A": "W 0.00 0.00 0.00; Ru 1.47 0.94 -1.43; Ru -1.48 0.92 -1.43; Pb -0.01 -2.70 0.55; Ru 2.40 -1.54 -1.39; Ru -2.43 -1.55 -1.39; Ru -0.01 3.21 -1.42; Ru 1.31 -0.72 -3.50; Ru -1.33 -0.73 -3.50; Ru -0.01 1.63 -3.52"}, "end of the exchange": {"energy_over_the_lowest_site_eV": -2.702, "nearest_neighbours_A": "3 Ru at 2.60, 2 Ru at 2.64, 2 Ru at 2.65, 2 Ru at 2.68", "height_over_the_clean_slab's_outermost_atom_A": -0.85, "most_displaced_atom_of_the_slab": "Pb, by 2.95 Å, with its neighbours 2 Ru at 2.75, 1 Ru at 3.24, 1 W at 3.38 Å", "place": "in the place of the atom that it pushed out", "adatom's_Bader_charge_e": 0.73, "adatom's_Hirshfeld_moment_muB": 0.0, "change_in_the_work_function_eV": 0.02, "atoms_around_the_adatom_A": "W 0.00 0.00 0.00; Ru -1.33 0.77 -2.10; Ru 0.00 -1.54 -2.10; Ru 1.34 0.77 -2.09; Ru -1.30 2.30 -0.02; Ru 1.34 -2.28 -0.02; Ru 2.65 -0.03 -0.02; Ru 1.30 2.31 -0.03; Ru -2.67 0.04 -0.03; Ru -1.30 -2.34 -0.03; Pb -2.10 -1.22 2.34; Ru 0.00 3.11 -2.08; Ru 2.69 -1.55 -2.08; Ru -2.70 -1.56 -2.07"}, "other site 1": {"energy_over_the_lowest_site_eV": 0.416, "place": "an fcc hollow (above no atom of the second layer)", "nearest_neighbours_A": "3 Ru at 2.33", "height_over_the_clean_slab's_outermost_atom_A": 0.82, "most_displaced_atom_of_the_slab": "Ru, by 0.30 Å", "adatom's_Bader_charge_e": 0.38, "adatom's_Hirshfeld_moment_muB": 0.0, "change_in_the_work_function_eV": -0.33, "atoms_around_the_adatom_A": "W 0.00 0.00 0.00; Ru 0.00 -1.73 -1.56; Ru -1.50 0.87 -1.56; Ru 1.50 0.87 -1.56; Pb -2.75 -1.59 -0.64; Pb 0.01 3.19 -0.63; Pb 2.76 -1.59 -0.63; Ru 1.35 -0.78 -3.77; Ru -1.35 -0.78 -3.77; Ru 0.00 1.56 -3.77"}, "rearranged structure": {"energy_over_the_lowest_site_eV": -2.721, "nearest_neighbours_A": "3 Ru at 2.59, 2 Ru at 2.65, 2 Ru at 2.66, 2 Ru at 2.67", "height_over_the_clean_slab's_outermost_atom_A": -0.86, "most_displaced_atom_of_the_slab": "Pb, by 2.91 Å, with its neighbours 2 Ru at 2.76, 1 Ru at 3.14 Å", "adatom's_Bader_charge_e": 0.75, "adatom's_Hirshfeld_moment_muB": 0.0, "change_in_the_work_function_eV": 0.03, "atoms_around_the_adatom_A": "W 0.00 0.00 0.00; Ru 0.00 -1.55 -2.08; Ru -1.34 0.77 -2.08; Ru 1.34 0.77 -2.08; Ru -1.33 -2.29 -0.01; Ru -2.65 -0.01 -0.01; Ru 1.34 -2.30 -0.02; Ru -1.32 2.31 -0.02; Ru 1.30 2.33 -0.01; Ru 2.67 -0.04 -0.01; Pb 2.25 1.30 2.37; Ru -2.69 -1.55 -2.07; Ru 2.69 -1.56 -2.09; Ru 0.00 3.11 -2.09"}}, "clean_surface": {"work_function_eV": {"PBEsol": 4.3, "r²SCAN+rVV10": 4.32, "RPBE": 4.0}, "largest_Hirshfeld_moment_of_an_atom_muB": {"PBEsol": 0.0, "r²SCAN+rVV10": 0.68, "RPBE": 0.0}}, "free_atom": {"moment_muB": {"PBEsol": 6.0, "r²SCAN+rVV10": 6.0, "RPBE": 6.0}, "note": "Each is that method's lowest state, while the real atom has 4 unpaired electrons (by ASE's table)."}, "notes_on_the_results": {"doubts": ["PBEsol converged on a lower minimum than the one given, which the search's last paths don't include, so it may have missed a lower site.", "The search met a structure in which the atom has gone beneath the surface, or displaced or reacted with its atoms, and which is 2.72 eV lower in PBEsol. So any barriers are those of a metastable adatom, and the barrier to that structure, which wasn't calculated, may be lower.", "In PBEsol a path between sites that is lower than the hop leads down into a rearranged structure, on the corrected potential. It wasn't counted as a hop, so the atom may well sink or react before it hops, and no rates are given.", "For the lowest site, the program warned in r²SCAN+rVV10 that it couldn't confirm the electronic state as the lowest.", "The clean slab is magnetic in r²SCAN+rVV10 (up to 0.68 μB on an atom), but not in PBEsol and RPBE. That magnetism may be an error of the functional, which its values then carry."]}, "run_times": ["r²SCAN+rVV10 relaxation of a bulk metal in the DFT code (2 atoms): 12 s on 8 vCPUs (AMD EPYC).", "r²SCAN+rVV10 relaxation of a clean slab (64 atoms): 846 s on 16 vCPUs (AMD EPYC).", "PBEsol relaxation of a bulk metal in the DFT code (2 atoms): 8 s on 8 vCPUs (AMD EPYC).", "PBEsol relaxation of a clean slab, 2 runs (64 atoms): 38 to 905 s each on 16 vCPUs (AMD EPYC, Intel Xeon).", "search for sites and paths on the learned potential PET-MAD-S v1.6.0 (65 atoms): 396 s on 8 vCPUs (AMD EPYC).", "PBEsol single points that steer the search in the DFT code, 8 runs (65 atoms): 71 to 422 s each on 16 vCPUs (AMD EPYC, AMD EPYC 9755, Intel Xeon).", "search for sites and paths on the learned potential PET-OMAD-S v1.0.0, corrected to the DFT points so far, 5 runs (65 atoms): 134 to 683 s each on 8 vCPUs (AMD EPYC, Intel Xeon).", "PBEsol points that settle a minimum, and its search for lower states, in the DFT code, 5 runs (65 atoms): 411 to 722 s each on 16 vCPUs (AMD EPYC, Intel Xeon).", "PBEsol points that settle a saddle, and its search for lower states, in the DFT code, 6 runs (65 atoms): 299 to 2,717 s each on 16 vCPUs (AMD EPYC, Intel Xeon).", "PBEsol single point of a clean slab, with the search for lower states, in the DFT code (64 atoms): 310 s on 16 vCPUs (AMD EPYC).", "PBEsol states of a free atom in the DFT code (1 atoms): 13 s on 8 vCPUs (AMD EPYC).", "r²SCAN+rVV10 single point of a clean slab, with the search for lower states, in the DFT code (64 atoms): 428 s on 16 vCPUs (Intel Xeon).", "r²SCAN+rVV10 states of a free atom in the DFT code (1 atoms): 31 s on 8 vCPUs (AMD EPYC).", "r²SCAN+rVV10 points that settle a minimum, and its search for lower states, in the DFT code (65 atoms): 6,258 s on 16 vCPUs (Intel Xeon).", "r²SCAN+rVV10 points that settle a saddle, and its search for lower states, in the DFT code (65 atoms): 986 s on 16 vCPUs (AMD EPYC).", "RPBE relaxation of a bulk metal in the DFT code (2 atoms): 8 s on 8 vCPUs (AMD EPYC).", "RPBE relaxation of a clean slab, 2 runs (64 atoms): 53 to 246 s each on 16 vCPUs (AMD EPYC).", "RPBE single point of a clean slab, with the search for lower states, in the DFT code (64 atoms): 324 s on 16 vCPUs (Intel Xeon).", "RPBE states of a free atom in the DFT code (1 atoms): 13 s on 8 vCPUs (AMD EPYC).", "RPBE points that settle a minimum, and its search for lower states, in the DFT code (65 atoms): 499 s on 16 vCPUs (AMD EPYC).", "RPBE points that settle a saddle, and its search for lower states, in the DFT code (65 atoms): 426 s on 16 vCPUs (AMD EPYC)."]}